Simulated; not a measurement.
{"formula": "Gd2SbI2", "space_group": "P-3m1", "property": "band gap", "method": {"name": "HSE06, without phonons or spin–orbit coupling", "program": "dft", "known_error": "In our tests HSE06 left no gap in two magnets that are measured to have one of about 1 eV or more."}, "notes": ["The calculation keeps the crystal's symmetry, so it could miss a gap that needs orbitals or charges to order, or atoms to pair.", "The remaining notes are on the crystal's structure and ground state.", "Without a U, r²SCAN+rVV10 can turn an insulating oxide or halide with moments into a metal."], "caution": "The crystal's structure or ground state is in some doubt; see the notes after the results.", "structure": {"cell": {"a": 4.344, "c": 10.757}, "sites": [["Gd", "2d", "1/3", "2/3", 0.1597], ["Sb", "1a", 0, 0, 0], ["I", "2d", "1/3", "2/3", 0.659]], "relaxed_in": "r²SCAN+rVV10", "starting_structure": "a calculated one from the Alexandria database"}, "values": {"band_gap_eV": 0.0}, "ground_state": {"method": "r²SCAN+rVV10", "program": "dft", "energy_above_hull_meV_per_atom": 0, "band_gap_eV": 0.0, "band_gap_with_spin_orbit_eV": 0.0, "magnetic_order": "antiferromagnetic"}, "notes_on_the_results": {"notes": ["The remaining notes are on the crystal's structure and ground state.", "r²SCAN+rVV10 can choose the wrong magnetic order in a metal."]}, "run_times": {"this_property": ["HSE06 single point with band energies (5 atoms, 72 k-points, bands at 5 k-points, spin-polarised): 72 s on 16 vCPUs (Intel Xeon).", "PBEsol+U single point, 2 runs (5 atoms, 36 k-points, spin-polarised): 7 to 8 s each on 4 vCPUs (Intel Xeon).", "PBEsol+U search for the lowest filling of the orbitals (5 atoms, 36 k-points, spin-polarised, light settings): 26 s on 4 vCPUs (Intel Xeon).", "HSE06 single point with band energies (5 atoms, 72 k-points, bands at 5 k-points, spin-polarised): 2.3 min on 16 vCPUs (AMD EPYC).", "Together these used 58 vCPU-minutes."]}}